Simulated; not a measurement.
{"formula": "ScInIrO6", "space_group": "P-31c", "property": "magnetic ground state among collinear orders", "method": {"name": "r²SCAN", "program": "dft", "known_error": "On insulators without a U in our tests, it told rightly whether a magnet has a net moment or is an antiferromagnet in 124 of 135, missed measured ordered moments by 0.4 μB on average, and gave an order to 9 of 22 that really have none. Its competing phases and elements may have used any of our builds. Put on one zero, their energies agreed within 0.13 meV per atom in nine of ten, but about one magnetic run in fifty ended in another state."}, "notes": ["The moments are spins alone, and a site's is that within a sphere whose radius is about 0.4 of its atom's shortest bond. That holds only a third to three quarters of a 4d or 5d ion's spin.", "The values with spin–orbit coupling rest on a further run, with no atom moved and the spins started along c. All the others leave it out.", "The magnetic orders were compared without spin–orbit coupling, which is strong on Ir, and can change which is lowest."], "caution": "Some of these results are doubtful; see the notes after them.", "values": {"magnetic_order": "antiferromagnetic", "net_moment_μB_per_formula_unit": 0.0, "site_moments_μB": {"Ir": [1.07, -1.07], "O": [0.17, -0.17]}, "with_spin_orbit": {"sizes_of_spin_moments_μB": {"Ir": 1.0, "O": 0.16}}, "without_it_on_the_same_k_points": {"sizes_of_spin_moments_μB": {"Ir": 1.07, "O": 0.17}}, "list_of_orders": [{"order": "the ground state's order (spins opposed in 2/3 of the Ir–Ir pairs at 5.21 Å and 2/3 at 5.45 Å)", "energy_meV_per_magnetic_atom": -62}, {"order": "spins opposed in 2/3 of the Ir–Ir pairs at 5.21 Å and half at 5.45 Å", "energy_meV_per_magnetic_atom": -57}, {"order": "spins opposed in 2/3 of the Ir–Ir pairs at 5.21 Å and 1/3 at 5.45 Å", "energy_meV_per_magnetic_atom": -53}, {"order": "spins opposed in none of the Ir–Ir pairs at 5.21 Å and all at 5.45 Å", "energy_meV_per_magnetic_atom": -32}, {"order": "parallel spins", "energy_meV_per_magnetic_atom": 0}]}, "structure": {"cell": {"a": 5.212, "c": 9.074}, "sites": [["Sc", "2c", "1/3", "2/3", 0.25], ["In", "2b", 0, 0, 0], ["Ir", "2d", "2/3", "1/3", 0.25], ["O", "12i", 0.0226, 0.3613, 0.6321]], "relaxed_in": "r²SCAN", "starting_structure": "a calculated one from the Alexandria database"}, "ground_state": {"method": "r²SCAN", "program": "dft", "energy_above_hull_meV_per_atom": 67}, "notes_on_the_results": {"notes": ["By their coarse meshes of k-points, the list's energies can be several meV off.", "The magnetic order is undecided, since the states that were compared may fill their orbitals differently. The values are for the one that ends lowest. Spins are opposed in 2/3 of the Ir–Ir pairs at 5.21 Å and in 2/3 at 5.44 Å. The spins form alternating (110) layers, 2.6 Å apart.", "This is the lowest state found from seven collinear starts. The list's distances and energies, per Ir, are from rougher runs with fewer k-points, on the structure relaxed from parallel spins. With the two compared states relaxed and with the full k-points, this state lies 62 meV per Ir below parallel spins. The list leaves out further states, from −16.9 up.", "This order drops a symmetry axis through the Ir ions, whose partly filled d level can then take a filling of its orbitals that parallel spins may have missed. So its difference from parallel spins may not be a coupling of the spins, and the order is in doubt.", "Without a U, the gap in r²SCAN of a compound with moments on an open d shell can be several times too narrow."]}}